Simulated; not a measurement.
{"formula": "FeCoPd6", "space_group": "P4/mmm", "property": "relaxed structure and formation energy", "method": {"name": "r²SCAN", "program": "dft", "known_error": "On magnetic metals in our tests, it missed measured formation enthalpies by 0.08 eV per atom and volumes by 2% on average. Its competing phases and elements may have used any of our builds. Put on one zero, their energies agreed within 0.13 meV per atom in nine of ten, but about one magnetic run in fifty ended in another state."}, "notes": ["A learned potential took the relaxation's first steps, and DFT finished it. No distortion of lower symmetry was looked for, except any that an order of spins or orbitals brings, so the crystal may be unstable against one.", "The hull is built from a list of measured and predicted phases of these elements, in the same method. Most of those were relaxed by a learned potential and then loosely by DFT, which in a few left the potential's cell as it was.", "In our tests the cohesive energies of 22 transition metals missed by 0.4 eV per atom on average, and a compound carries its elements' errors in proportion.", "The states at the Fermi level are averaged over about 0.1 eV.", "A label such as Pd1 counts that element's sites, in the structure's order.", "Our list of phases has no other structure of this formula, so none was compared.", "r²SCAN puts the magnetic metals Cr, Fe and Co too low in energy beside many of their compounds, so one that has been made can seem unstable, most of all where that element is among its competing phases. In our tests, the formation energies of CoSb, Co₂P, Zr₂Co, HfCo₂, FeGe, FeSi and Cr₃Si lay about 0.1 to 0.2 eV per atom above measured ones, but those of Pt's alloys with Cr or Fe (CrPt₃, FePt, FePt₃ and Fe₃Pt) lay about as far below.", "r²SCAN can give a metal moments that are too large, or that the real one lacks, and can choose the wrong order."], "values": {"formation_energy_eV_per_atom": -0.07, "energy_above_hull_meV_per_atom": 36, "cohesive_energy_eV_per_atom": 4.32, "band_gap_eV": 0.0, "states_at_fermi_level_per_eV_per_atom": 0.67, "unenhanced_sommerfeld_coefficient_mJ_per_K2_per_mol_of_atoms": 1.58, "density_g_per_cm3": 10.91, "volume_Å3_per_atom": 14.33, "magnetic_order": "ferromagnetic", "kind_of_order_is_decided_in_this_method": true, "net_moment_μB_per_formula_unit": 7.72, "dimensions_of_bonding": 3, "is_polar": false, "nearest_neighbours_Å": {"Co–Pd": 2.71, "Fe–Pd": 2.71, "Pd–Pd": 2.71}, "neighbours": {"Fe": "12 Pd (4 at 2.71 and 8 at 2.73 Å) [cuboctahedron]", "Co": "12 Pd (4 at 2.71 and 8 at 2.74 Å) [cuboctahedron]", "Pd1": "4 Fe at 2.71 Å and 8 Pd at 2.73 Å [cuboctahedron]", "Pd2": "4 Co at 2.71 Å and 8 Pd at 2.74 Å [cuboctahedron]", "Pd3": "8 Pd (4 at 2.71, 2 at 2.73 and 2 at 2.74 Å), 2 Fe at 2.73 Å and 2 Co at 2.74 Å [cuboctahedron]"}, "shortest_distances_of_other_pairs_Å": {"Fe–Fe": 3.84, "Co–Co": 3.84, "Fe–Co": 3.89}, "lowest_mixture_of_other_formulas": [{"formula": "FePd5", "space_group": "Cmmm", "share_of_atoms": 0.5, "formation_energy_eV_per_atom": -0.135, "structure_is_from": "Alexandria"}, {"formula": "FePd8", "space_group": "I4/mmm", "share_of_atoms": 0.375, "formation_energy_eV_per_atom": -0.104, "structure_is_from": "OQMD"}, {"formula": "Co", "share_of_atoms": 0.125}], "energy_above_that_mixture_meV_per_atom": 36}, "structure": {"cell": {"a": 3.839, "c": 7.778}, "sites": [["Fe", "1a", 0, 0, 0], ["Co", "1b", 0, 0, 0.5], ["Pd", "1c", 0.5, 0.5, 0], ["Pd", "1d", 0.5, 0.5, 0.5], ["Pd", "4i", 0, 0.5, 0.2487]], "relaxed_in": "r²SCAN", "before_relaxation": {"source": "a calculated one from the Alexandria database", "space_group": "P4/mmm", "cell": {"a": 3.877, "c": 7.776}, "sites": [["Fe", "1a", 0, 0, 0], ["Co", "1b", 0, 0, 0.5], ["Pd", "1c", 0.5, 0.5, 0], ["Pd", "1d", 0.5, 0.5, 0.5], ["Pd", "4i", 0, 0.5, 0.2503]]}}, "notes_on_the_results": {"notes": ["The formation energy is relative to ferromagnetic bcc Fe, ferromagnetic fcc Co (lower in r²SCAN than its usual form) and fcc Pd (ferromagnetic in r²SCAN, unlike the real metal; the moments lower that metal by about 10 meV per Pd atom).", "The relaxed crystal is itself among the listed phases, one built by analogy with a form of MnFePd₆."]}, "run_times": {"relaxation_and_ground_state": ["The learned potential PET-OMat, first guess at the structure, which DFT may not use (8 atoms): 13 s on 4 vCPUs (AMD EPYC).", "r²SCAN single point, 13 runs: from 11 s (8 atoms, 72 k-points, spin-polarised) to 78 s (8 atoms, 810 k-points, spin-polarised) on 4 vCPUs (Intel Xeon), summing to 8.6 min.", "r²SCAN single point, 7 runs (spin-polarised): from 16 s (16 atoms, 192 k-points, light settings) to 52 s (16 atoms, 400 k-points) on 16 vCPUs (Intel Xeon), summing to 3.9 min.", "r²SCAN relaxation, 2 runs (spin-polarised): 13 s (8 atoms, 384 k-points, 5 steps) and 57 s (16 atoms, 160 k-points, 6 steps) on 16 vCPUs (Intel Xeon).", "r²SCAN single point (8 atoms, 294 k-points, spin-polarised, light settings): 70 s on 4 vCPUs (Intel Xeon).", "r²SCAN single point with band energies (8 atoms, 810 k-points, bands at 175 k-points, spin-polarised): 26 s on 16 vCPUs (Intel Xeon).", "Together these used 2.1 vCPU-hours."]}}